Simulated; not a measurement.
{"formula": "MgMn2O4", "space_group": "I4_1/a", "property": "band gap and magnetic moments under pressure", "method": {"name": "r²SCAN+U (U = 1.7 eV on Mn), from cells of slightly less and more volume with the shape and atoms relaxed, at 0 K", "program": "dft", "known_error": "In our tests of r²SCAN on nine mostly stiff crystals without moments, the gap's dE/d ln V was on average 1.0 eV from the measured one and its dE/dP 7 meV per GPa, though a soft crystal's error per GPa can be many times that, and those tests say nothing of a magnet's slopes."}, "notes": ["The remaining notes are on the crystal's structure and ground state.", "In our tests on oxides, the gap in r²SCAN with a U missed measured ones by 0.5 eV on average, and was about as often too wide as too narrow.", "r²SCAN+U can choose the wrong magnetic order, or give one to a crystal that really has none."], "caution": "Some of these results are doubtful; see the notes after them.", "values": {"gap_slope_with_pressure_meV_per_GPa": 1.2, "gap_slope_with_log_volume_eV": -0.2, "least_direct_gap_slope_with_log_volume_eV": 0.03, "log_moment_slope_with_log_volume": 0.2, "hydrostatic_bulk_modulus_GPa": 161}, "measured": ["Measured on MgMn2O4 (tetragonal spinel, I41/amd): bulk modulus 156 GPa (high-pressure synchrotron powder XRD)."], "structure": {"origin_choice": 2, "cell": {"a": 6.098, "c": 8.138}, "sites": [["Mg", "4a", 0, 0.25, 0.125], ["Mn", "8d", 0, 0, 0.5], ["O", "16f", 0.0294, 0.0146, 0.7343]], "relaxed_in": "r²SCAN+U (U = 1.7 eV on Mn)", "starting_structure": "a calculated one from the Materials Project"}, "ground_state": {"method": "r²SCAN+U", "program": "dft", "energy_above_hull_meV_per_atom": 18, "band_gap_eV": 1.35, "magnetic_order": "antiferromagnetic"}, "notes_on_the_results": {"notes": ["With 2% less and more volume (steps of 0.02 in ln V), and the shape and atoms relaxed, in the same magnetic order, the pressure changes by +3.37 and −3.07 GPa, which is a bulk modulus of 161 GPa. Each 1% of volume changes a by 0.36% and c by 0.28%.", "The r²SCAN+U gap changes by +5 meV when squeezed and by −3 meV when stretched, so dE/d ln V is −0.20 eV and dE/dP is 1.2 meV per GPa.", "The least direct gap changes by 0 meV when squeezed and by +1 meV when stretched, so its dE/d ln V is 0.03 eV and its dE/dP is −0.2 meV per GPa.", "The integral of the spin density's size, which is 1.17 μB per atom, changes by −0.41% when squeezed and by +0.41% when stretched, so d ln m/d ln V is 0.20.", "A slope of under 1 eV in the volume is within the method's error, so even its sign is unsure.", "The remaining notes are on the crystal's structure and ground state.", "The crystal lies 18 meV per atom above another structure of this formula, a measured one (COD 1528844) in space group I4_1/amd.", "In rougher runs, whose k-points may differ, another magnetic order lies only 0.8 meV per Mn below the one that is given, and has a gap in r²SCAN+U that is about 0.4 eV wider."]}, "run_times": {"this_property": ["r²SCAN+U relaxation in a fixed cell, 5 runs (14 atoms, 288 k-points, spin-polarised): from 10 s (1 step) to 37 s (4 steps) on 16 vCPUs, summing to 1.9 min.", "r²SCAN+U single point with band energies, 3 runs (14 atoms, 288 k-points, bands at 77 k-points, spin-polarised): 15 to 27 s each on 16 vCPUs, summing to 64 s.", "Together these used 47 vCPU-minutes."]}}